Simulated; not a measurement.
{"property": "capture of carriers at a defect's level", "host": "α-Al₂O₃", "formula": "Al2O3", "space_group": "R-3c", "defect": "an interstitial Ta", "symbol": "Ta_i", "level": "(+2/+1)", "series": ["Capture at the levels of Ta_i in α-Al₂O₃", "Capture at the (+2/+1) level of Ta_i in α-Al₂O₃, alone and with a neighbouring defect", "Capture at the (+2/+1) level of interstitials in α-Al₂O₃", "Capture at the (+2/+1) level of interstitial Ta, in several hosts"], "method": "Every value is calculated by DFT, and not measured, in our plane-wave PAW DFT code. Each is under its method's name: the screened hybrid HSE06; DD-r²SCAN, which is r²SCAN with a share of 1/ε∞ = 0.322 of unscreened exact exchange; the middle-range hybrid HISS; or plain r²SCAN, whose gap is too narrow. The cell has 190 sites, on r²SCAN's lattice, with one mean-value k-point and smooth cutoffs centred on 510 eV (HSE06 and HISS) and 540 eV (DD-r²SCAN and r²SCAN). Each charge's start came from a search of many sites, shapes and spins in r²SCAN and HSE06. HSE06 relaxed those starts. To find two states that a downhill path joins, one charge's structure is then given the other charge and relaxed. Each method relaxed both states at those spins, and followed each along the line through the minima, with closed shells kept unpolarised. Lower electronic states were searched for at both minima's structures, and not at the other points. The points take a looser SCF tolerance than the default, which moved a test's energy by under 0.2 meV. Where the carrier leaves its orbital on the defect, the difference of the two curves is extended as a straight line. Levels have Kumagai and Oba's correction (Phys. Rev. B 89, 195205), and count from that method's own band edges. The ions beyond the cell are added, as a second vibration that a point charge displaces, to the relaxation energies, Huang–Rhys factors, light, barriers and cross-sections. Cross-sections follow Alkauskas, Yan and Van de Walle (Phys. Rev. B 90, 075202), on each method's anharmonic curves. All take HSE06's electron–phonon coupling with the bands within 26 meV of the edge, uncorrected for the cell's charge, and a point charge's Sommerfeld factor at HSE06's harmonic mean mass. That analysis is by our own code. There is no spin–orbit coupling, dispersion term, vibrational entropy or narrowing of the gap by vibrations.", "lab_check": {"result": "This kind missed most of the marks that were set before it was compared with measurements. Only its levels passed. The figures are HSE06's, mostly for Si, Ge and GaN, and no gate oxide or silicon nitride was checked.", "levels": "Passed in HSE06 and DD-r²SCAN, and missed in the other two. 55 of 57 were found, and missed by 0.13 eV on average (10% of the gap), and by up to 0.67. DD-r²SCAN's missed by 0.13, HISS's by 0.18 and r²SCAN's by 0.28. Differences within a host missed by 0.14 eV, which is 90% of their mean size, though those over 0.2 eV had the right sign in 93% of pairs. The only three in oxides (Ga₂O₃ and ZnO) were all about 0.4 eV too shallow (34 to 71% of their depth). HSE06's gaps of GaN and AlN are 8% too narrow, and the other hybrids' 5 to 16% too wide. Oxides' gaps may be further off.", "relaxation_energies": "Missed. 20 were too large by 0.17 eV on average (53% of the measured mean), as an offset and not a factor, and the other hybrids' were larger still. In GaN about 0.07 eV of that comes from how the measured ones are defined. Changes within a host were good to 28%, and those over 0.1 eV had the right sign in 96% of pairs. Ten phonon energies were 37% too low, largely as they leave out the ions beyond the cell.", "light": "Missed. All 16 energies were too low, by 0.45 eV on average (17%; DD-r²SCAN's missed by 12% and HISS's by 11%) and by up to 1.3 in ZnO, though changes over 0.2 eV within a host all had the right sign. Ten widths in GaN were within 11% on average, but their order was unreliable.", "cross_sections": "Missed badly. 30 of 44 got a value. The 16 that release under three times their relaxation energy were off by a median factor of 10, and by up to 10⁵. The other 14 were off by a median factor of about 6,000, and by up to 10¹⁰ or more, nearly all too low, as were all 7 at attractive centres.", "barriers": "Missed. The cross-sections' own had a value for only 11, which missed by 0.02 eV on average, or as much as their size. Of the 16 classical barriers on the curves, 8 were under 0.1 eV, and the rest were 0.12 to 2.3 eV. So a high barrier or a small cross-section here doesn't show that the real capture is slow."}, "known_error": "A random sample, of 69 levels of 25 defects, was repeated in HSE06 in a cell about twice as large, at one k-point. In gaps over 2 eV the levels moved by 0.3% of the gap on average, the relaxation energies by 1.5% of their mean and the barriers by 5% of theirs. In narrower gaps those were 1.3%, 7% and 27%, the last mostly in a few cases. Cross-sections typically moved under twofold, but at worst by over 10⁵ (in Ge). By the later, fuller set of those repeats, about one in nine distances between the minima, and one in seven Huang–Rhys factors, moved by 10% or more. Searching 26 crossings in all coordinates changed their barriers by about 20% of their mean, and lowered 5 by over 0.1 eV. In a small cell, VASP's HSE06 repeated 172 sums of the two relaxation energies to 0.3% of their mean in the wider gaps, and to 0.5% in the narrower. In one more it ended in another electronic state, and was 55% higher. A barrier that rests on an extended curve is rough. Searching 47 defects again, with three times the random moves, found a state that was over 0.1 eV lower at 5 of their 154 stable charges (3%), all in oxides.", "definitions": "Q is the mass-weighted distance along the straight line from the higher charge's minimum (x = 0) to the lower's (x = 1). A charge's relaxation energy is its energy at the other's structure above its own minimum. Its phonon energy is from the cell's curvature along Q about that minimum, and its Huang–Rhys factor counts the phonons in its relaxation. A barrier on the curves is the least classical energy at which the two states meet, with the carrier at its band's edge. Tunnelling or a crossing off the line can make a real activation energy far lower, and a repulsive centre's field adds to it. Marcus's is (released − λ)²/4λ, for the mean relaxation energy λ, where the two are within twofold. A capture is inverted if it releases more than the final charge's relaxation energy. Light's energies are vertical ones, between the level and that band's edge. They're given where they lie in the gap and both charges keep the carrier on the defect, and don't show that it glows. A width is at half height, for a Gaussian. It takes one vibration along the line for all those in the cell, and so is narrower than they would give wherever soft and stiff ones both take part. A cross-section is for direct capture by many phonons alone, into one final structure, and is the coefficient over √(3kT/m), with the density-of-states mass. It leaves out capture through excited or hydrogen-like states, other vibrations, Auger capture and light, so a real one can be far larger. The carrier is taken to be in its band, though many oxides trap holes by themselves. A host's atom between the sites, with an empty site beside it, has sometimes just swung aside by about 1 Å, with its bonds whole. A small v is a vacancy.", "notes_with_values_in_HSE06_unless_they_name_another_method": ["Some of these results are doubtful; see the notes after them."], "band_gap_eV": {"HSE06": 8.11, "DD-r²SCAN": 10.15, "HISS": 9.45, "r²SCAN": 7.15}, "level_above_valence_band_eV": {"HSE06": 5.22, "DD-r²SCAN": 6.29, "HISS": 5.97, "r²SCAN": 4.4}, "distance_between_the_minima_u½Å": {"HSE06": 0.94, "DD-r²SCAN": 1.43, "HISS": 1.86, "r²SCAN": 0.94}, "longest_move_of_an_atom_Å": {"HSE06": 0.08, "DD-r²SCAN": 0.12, "HISS": 0.14, "r²SCAN": 0.08}, "part_of_each_relaxation_energy_from_ions_beyond_the_cell_eV": 0.39, "states": [{"charge": 2, "net_spin_μB": 1, "structure_in_HSE06": "One Ta lies between the sites, with 6 O at 2.08 to 2.11 Å and 2 Al at 2.33 Å.", "relaxation_energy_eV": {"HSE06": 1.1, "DD-r²SCAN": 1.15, "HISS": 1.15, "r²SCAN": 1.09}, "phonon_energy_meV": {"HSE06": 82, "DD-r²SCAN": 55, "HISS": 41, "r²SCAN": 82}, "Huang_Rhys_factor": {"HSE06": 12.0, "DD-r²SCAN": 17.0, "HISS": 22.0, "r²SCAN": 12.0}}, {"charge": 1, "net_spin_μB": 2, "structure_in_HSE06": "One Ta lies between the sites, with 6 O at 2.15 Å and 2 Al at 2.30 Å.", "relaxation_energy_eV": {"HSE06": 1.1, "DD-r²SCAN": 1.17, "HISS": 1.17, "r²SCAN": 1.09}, "phonon_energy_meV": {"HSE06": 82, "DD-r²SCAN": 57, "HISS": 45, "r²SCAN": 81}, "Huang_Rhys_factor": {"HSE06": 12.0, "DD-r²SCAN": 17.0, "HISS": 21.0, "r²SCAN": 12.0}}], "electron_capture": {"reaction": "Ta_i(+2) + e⁻ → Ta_i(+1)", "centre": "attractive", "energy_released_eV": {"HSE06": 2.9, "DD-r²SCAN": 3.86, "HISS": 3.48, "r²SCAN": 2.75}, "Marcus's_barrier_eV": {"HSE06": 0.73, "DD-r²SCAN": 1.58, "HISS": 1.16, "r²SCAN": 0.63}, "emitted_light_eV": {"HSE06": 1.8, "DD-r²SCAN": 2.7, "HISS": 2.31, "r²SCAN": 1.66}, "its_width_at_0_K_eV": {"HSE06": 0.75, "DD-r²SCAN": 0.69, "HISS": 0.64, "r²SCAN": 0.74}, "absorbed_light_that_frees_the_carrier_eV": {"HSE06": 3.99, "DD-r²SCAN": 5.02, "HISS": 4.63, "r²SCAN": 3.84}, "doubts_on_the_cross_section": "An attractive centre often captures much faster through its hydrogen-like states.", "direct_multiphonon_cross_section_at_300_K_cm²": {"HSE06": 2e-18, "DD-r²SCAN": 8.3e-24, "HISS": 7.7e-22, "r²SCAN": 6.7e-18}, "its_range_among_the_hybrids_in_decades": 5.4, "in_HSE06": {"coupling_eV_per_u½Å": 0.049, "coupling_taken_at": "Ta_i(+1)", "Sommerfeld_factor_at_300_K": 20.0, "coefficient_at_300_K_cm³_per_s": 3.7e-11, "cross_section_cm²": {"150 K": 2.8e-18, "450 K": 2.8e-18}, "its_activation_energy_near_300_K_eV": 0.01}}, "hole_capture": {"reaction": "Ta_i(+1) + h⁺ → Ta_i(+2)", "centre": "repulsive", "energy_released_eV": {"HSE06": 5.22, "DD-r²SCAN": 6.29, "HISS": 5.97, "r²SCAN": 4.4}, "barrier_rests_on_an_extended_curve_in": "HSE06, DD-r²SCAN, HISS and r²SCAN", "barrier_on_the_curves_eV": {"HSE06": "over 2.5", "DD-r²SCAN": "over 2.5", "HISS": "over 2.5", "r²SCAN": "over 2.5"}, "Marcus's_barrier_eV": {"HSE06": "over 2.5", "DD-r²SCAN": "over 2.5", "HISS": "over 2.5", "r²SCAN": "over 2.5"}, "emitted_light_eV": {"HSE06": 4.12, "DD-r²SCAN": 5.13, "HISS": 4.82, "r²SCAN": 3.31}, "its_width_at_0_K_eV": {"HSE06": 0.74, "DD-r²SCAN": 0.69, "HISS": 0.65, "r²SCAN": 0.74}, "absorbed_light_that_frees_the_carrier_eV": {"HSE06": 6.32, "DD-r²SCAN": 7.45, "HISS": 7.14, "r²SCAN": 5.49}, "doubts_on_the_cross_section": "In HSE06 the capture releases over three times its relaxation energy, where one vibration gives far too little, and other routes usually take over. The coupling along the line is very weak, as it is where symmetry forbids it, so other vibrations, or a band just past the edge, may carry the capture.", "direct_multiphonon_cross_section_at_300_K_cm²": {"HSE06": "under 1e-24", "DD-r²SCAN": "under 1e-24", "HISS": "under 1e-24", "r²SCAN": "under 1e-24"}, "in_HSE06": {"coupling_eV_per_u½Å": 0.0001, "coupling_taken_at": "Ta_i(+2)", "Sommerfeld_factor_at_300_K": 0.0013}}, "agreement_between_methods": {"the_level_lies": {"in the gap's upper half": "HSE06, DD-r²SCAN, HISS and r²SCAN"}, "the_lower_barrier_on_the_curves_is": {"the electron's": "HSE06, DD-r²SCAN, HISS and r²SCAN"}, "the_electron's_capture_is": {"inverted": "HSE06, DD-r²SCAN, HISS and r²SCAN"}, "the_hole's_capture_is": {"inverted": "HSE06, DD-r²SCAN, HISS and r²SCAN"}, "range_of_λ_among_the_hybrids_as_percent_of_its_mean": 5}, "atoms_in_HSE06": {"orbital_that_takes_the_carrier": "By Löwdin's projections at x = 0.5 and one k-point, which can make like atoms differ, it has 82% on Ta1 (mostly d), and 0% on the half of the atoms that is furthest from the defect.", "bonds_and_near_distances_that_change_most_Å_from_+2_to_+1": ["Al4–O2 2.024 → 1.944", "Al3–O1 2.024 → 1.944", "O1–Ta1 2.081 → 2.150", "O2–Ta1 2.081 → 2.150", "O3–Ta1 2.084 → 2.150", "O4–Ta1 2.084 → 2.150"], "columns": "atom | place at x = 0, in Å from the defect's middle | move to x = 1, in Å | moments at x = 0 and 1, in μB | Bader charges likewise", "nearest_atoms": ["Ta1 | 0.00 0.00 0.00 | 0.00 0.00 0.00 | 0.67 1.30 | 1.30 0.75", "O1 | 0.95 1.52 1.05 | 0.07 0.04 0.02 | 0.02 0.06 | -1.64 -1.68", "O2 | -0.95 -1.52 -1.06 | -0.07 -0.04 -0.02 | 0.02 0.06 | -1.64 -1.68", "O3 | -1.80 0.11 1.05 | -0.06 -0.01 0.02 | 0.03 0.06 | -1.64 -1.68", "O4 | 1.79 -0.11 -1.05 | 0.07 0.01 -0.02 | 0.03 0.06 | -1.64 -1.68", "Al1 | 0.01 -0.02 2.33 | -0.01 0.02 -0.03 | 0.02 0.04 | 2.51 2.48", "Al2 | -0.01 0.02 -2.33 | 0.01 -0.02 0.03 | 0.02 0.04 | 2.51 2.49", "Al3 | 2.43 1.40 2.42 | -0.01 0.00 -0.02 | 0.00 0.01 | 2.59 2.59", "Al4 | -2.43 -1.40 -2.43 | 0.01 0.00 0.02 | 0.00 0.01 | 2.59 2.59"]}, "curves_in_HSE06": {"columns": "x | Q in u½Å | the cell's energy in eV above its own minimum, of Ta_i(+2) | of Ta_i(+1). Brackets mark a point that the curve leaves out, as one charge's electrons are changing their state there or before it, and a dash one that wasn't obtained.", "points": ["-1.89 | -1.77 | 2.602 | –", "-1.39 | -1.30 | 1.402 | (3.991)", "-0.91 | -0.86 | 0.602 | 2.579", "-0.44 | -0.42 | 0.141 | 1.470", "0.00 | 0.00 | 0.000 | 0.705", "0.25 | 0.23 | 0.044 | 0.397", "0.50 | 0.47 | 0.177 | 0.176", "0.75 | 0.70 | 0.397 | 0.044", "1.00 | 0.94 | 0.703 | 0.000", "1.45 | 1.35 | 1.464 | 0.140", "1.92 | 1.80 | (2.498) | 0.600", "2.41 | 2.26 | – | 1.400", "2.93 | 2.74 | – | 2.600"]}, "host_crystal": {"primitive_cell_Å": ["-4.7596 0.0000 0.0000", "2.3798 -4.1219 0.0000", "-2.3798 1.3740 4.3321"], "supercell_matrix": [[-2, -3, -1], [0, 2, -1], [3, 0, -1]], "nearest_image_Å": 12.7, "means_over_directions_in_r²SCAN": {"optical_permittivity": 3.1, "static_permittivity": 10.1, "mean_longitudinal_optical_phonon_meV": 108}, "masses_of_one_band_and_valley_in_HSE06": {"electron": {"density_of_states": 0.38, "harmonic_mean": 0.38}, "hole": {"density_of_states": 2.1, "harmonic_mean": 0.9}}}, "notes_on_the_results": {"notes_with_values_in_HSE06_unless_they_name_another_method": ["Ta_i(+2) is never the lowest charge (a negative U), by at least 0.08 eV: +3 and +1 are equal at 5.29 eV from the valence band's edge."]}, "run_times": ["HSE06 relaxation and search for lower electronic states in our DFT code, 3 runs (191 atoms): 27 to 63 s each on one H100.", "HSE06 in our DFT code: both charges' relaxations, the points of both curves, and the searches for lower electronic states (191 atoms): 239 s on one H100.", "HSE06 relaxation of the perfect supercell, and band edges in the primitive cell, in our DFT code (190 atoms): 22 s on one H200.", "HSE06 electron–phonon couplings with the band edges in our DFT code (191 atoms): 143 s on one H100.", "DD-r²SCAN in our DFT code: both charges' relaxations, the points of both curves, and the searches for lower electronic states (191 atoms): 395 s on one H100.", "DD-r²SCAN relaxation of the perfect supercell, and band edges in the primitive cell, in our DFT code (190 atoms): 14 s on one H200.", "HISS in our DFT code: both charges' relaxations, the points of both curves, and the searches for lower electronic states (191 atoms): 352 s on one H100.", "HISS relaxation of the perfect supercell, and band edges in the primitive cell, in our DFT code (190 atoms): 28 s on one H200.", "r²SCAN in our DFT code: both charges' relaxations, the points of both curves, and the searches for lower electronic states (191 atoms): 1,108 s on 32 vCPUs (AMD EPYC 9755).", "r²SCAN relaxation of the perfect supercell, and band edges in the primitive cell, in our DFT code (190 atoms): 12 s on 32 vCPUs (AMD EPYC)."]}